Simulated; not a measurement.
{"formula": "Cr3Si", "space_group": "Pm-3n", "property": "the elastic constants, and the bulk, shear and Young's moduli", "method": {"name": "small strains, starting from the crystal as relaxed in PBE+D3", "program": "our DFT code", "run_in": "PBE+D3", "as_run": ["Our DFT code strained the relaxed crystal, in PBE+D3."], "in_general": "The cell is strained slightly along each independent direction, its atoms are relaxed, and the elastic constants are read from the stresses, in the ground state's own method and magnetic order. The moduli are Hill's means for a dense polycrystal at 0 K. They say how a perfect crystal gives at first, and nothing of when it yields or breaks. Our DFT code, VASP or ABINIT gives the forces and stresses, and our own scripts fit the constants to them. Outside our DFT code they also relax the atoms, and they correct VASP's stress for its cutoff."}, "notes": ["Our DFT code strained the relaxed crystal, in PBE+D3."], "values": {"bulk_modulus_in_GPa": 264, "shear_modulus_in_GPa": 168, "Young's_modulus_in_GPa": 417}, "structure": {"cell": {"a": 4.468}, "sites": [["Cr", "6c", 0.25, 0, 0.5], ["Si", "2a", 0, 0, 0]], "relaxed_in": "PBE+D3", "starting_structure": "a measured one from the Crystallography Open Database"}, "notes_on_the_results": {"notes": ["Elastic constants in GPa (atoms relaxed under strains of about 2%): C₁₁ = 521, C₁₂ = 136, C₄₄ = 154.", "A polycrystal, by Hill's mean: bulk modulus 264 GPa, shear modulus 168 GPa, Young's modulus 417 GPa, Poisson's ratio 0.24."]}, "run_times": {"this_calculation": ["Our DFT code, PBE+D3 relaxation in a fixed cell for the elastic constants, 2 runs (8 atoms, 15×15×15 k-mesh): 24 s (3 steps) and 24 s (4 steps) on 16 vCPUs."]}}